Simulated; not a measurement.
{"series": "the step X• + HCl → X–Cl + H (X is the site's own atom), at the dangling bonds in a stack of SiO₂ on relaxed Si₀.₂₅Ge₀.₇₅(001)", "what_changes": "the site", "about": "These values are gathered from the members' own records, and the series may have further members that aren't given here. A pair of members is compared in the methods that have both. The methods disagree on it if two put it in opposite orders, each by more than any stated margin, and it's otherwise too close to tell if one is within that margin. Signs are counted likewise. A percentage is null where the mean size is within the margin. Agreement between methods doesn't show that they're right.", "quantities": [{"quantity": "the barrier from the start, in eV", "methods_and_checks": ["Plane-wave PAW DFT, with waves that fade out about a cutoff of 510 eV and end at 561, the one k-point (¼, ¼, ¼) and 0.01 eV of Gaussian smearing. A learned potential proposed each route, and r²SCAN and HSE06 each relaxed its ends and its elastic band, unless a member's note says otherwise. The other hybrids are single points on HSE06's path, and the other functionals on r²SCAN's. Each member has its own lowest route, so the partner atoms can differ, as well as what the series changes. A route has a start and an end. Each is this route's own local minimum, with the reactants or the products side by side, and their lowest form can lie well under it. A site alone was relaxed once from the clean stack's structure, with no search for lower forms. Against 10 measured activation energies of H₂'s reaction with dangling bonds and of the H's loss, with zero-point terms, HSE06 was 0.35 eV off on average (16% of their size). That missed our marks, but beat predicting no change between like cases. The others' mean misses were: HISS 0.36 eV (17%), r²SCAN 0.39 eV (18%). At the Si and Ge of a channel, its barriers counted from H₂ in the gas were on average 0.33 eV too low (21%), and its energies to free an H atom 0.48 eV too high (18%). Some of the measured barriers count from H₂ dissolved in the oxide, which could move that first error by 0.1 eV (6%) either way. Those are all in Si, SiGe, SiC or SiO₂, and no other material's, passivant's or step's energy was checked. On SiO₂ on relaxed Si₀.₂₅Ge₀.₇₅(001): The alloy's order has two planes of pure Ge and two of half Ge in turn, which a trend with depth will follow."], "members": [{"member": "a dangling bond on Ge, backed by two Ge and one Si, at H109, 0.5 Å into the Si₀.₂₅Ge₀.₇₅ from interface 2, relaxed Si₀.₂₅Ge₀.₇₅(001) under SiO₂", "note": "In HSE06 and r²SCAN the H that is given off ends bonded to Si15, and not as a free atom. In HSE06 the program warned that an end may lie above its minimum, which would make the barrier from it too low. In HSE06 the path passes a well of at least 0.73 eV, so it is more than one step, and only one of its tops was climbed. In HSE06 the path dips at least 0.73 eV under its start on that side of the top, so the barrier from that dip is higher. In r²SCAN the path from the start has to climb at least 0.61 eV out of a well past the top, which is more than its barrier. So no rate is given that way. In r²SCAN the path passes a well of at least 0.61 eV, so it is more than one step, and only one of its tops was climbed. In r²SCAN another route's start, with the reactants placed otherwise, lies 0.06 eV under this one's, so the barrier from there is that much higher.", "HSE06": 0.24, "HISS": 0.44, "LC-ωPBE": 0.7, "r²SCAN": 0.15, "r²SCAN+rVV10": 0.15, "RPBE": 0.1}, {"member": "a dangling bond on Ge, backed by two Ge and one Si, at H112, 0.5 Å into the Si₀.₂₅Ge₀.₇₅ from interface 2, relaxed Si₀.₂₅Ge₀.₇₅(001) under SiO₂"}, {"member": "a dangling bond on Ge, backed by two Si and one Ge, at H107, 1.4 Å into the Si₀.₂₅Ge₀.₇₅ from interface 1, relaxed Si₀.₂₅Ge₀.₇₅(001) under SiO₂", "note": "In HSE06 and r²SCAN the H that is given off ends bonded to Si92, and not as a free atom.", "HSE06": 0.89, "HISS": 1.11, "LC-ωPBE": 1.29, "r²SCAN": 0.89, "r²SCAN+rVV10": 0.9, "RPBE": 0.67}]}, {"quantity": "the reverse barrier, in eV", "methods_and_checks": ["Plane-wave PAW DFT, with waves that fade out about a cutoff of 510 eV and end at 561, the one k-point (¼, ¼, ¼) and 0.01 eV of Gaussian smearing. A learned potential proposed each route, and r²SCAN and HSE06 each relaxed its ends and its elastic band, unless a member's note says otherwise. The other hybrids are single points on HSE06's path, and the other functionals on r²SCAN's. Each member has its own lowest route, so the partner atoms can differ, as well as what the series changes. A route has a start and an end. Each is this route's own local minimum, with the reactants or the products side by side, and their lowest form can lie well under it. A site alone was relaxed once from the clean stack's structure, with no search for lower forms. Against 10 measured activation energies of H₂'s reaction with dangling bonds and of the H's loss, with zero-point terms, HSE06 was 0.35 eV off on average (16% of their size). That missed our marks, but beat predicting no change between like cases. The others' mean misses were: HISS 0.36 eV (17%), r²SCAN 0.39 eV (18%). At the Si and Ge of a channel, its barriers counted from H₂ in the gas were on average 0.33 eV too low (21%), and its energies to free an H atom 0.48 eV too high (18%). Some of the measured barriers count from H₂ dissolved in the oxide, which could move that first error by 0.1 eV (6%) either way. Those are all in Si, SiGe, SiC or SiO₂, and no other material's, passivant's or step's energy was checked. On SiO₂ on relaxed Si₀.₂₅Ge₀.₇₅(001): The alloy's order has two planes of pure Ge and two of half Ge in turn, which a trend with depth will follow."], "members": [{"member": "a dangling bond on Ge, backed by two Ge and one Si, at H109, 0.5 Å into the Si₀.₂₅Ge₀.₇₅ from interface 2, relaxed Si₀.₂₅Ge₀.₇₅(001) under SiO₂", "note": "In HSE06 and r²SCAN the H that is given off ends bonded to Si15, and not as a free atom. In HSE06 the program warned that an end may lie above its minimum, which would make the barrier from it too low. In HSE06 the path passes a well of at least 0.73 eV, so it is more than one step, and only one of its tops was climbed. In HSE06 the path dips at least 0.73 eV under its start on that side of the top, so the barrier from that dip is higher. In r²SCAN the path from the start has to climb at least 0.61 eV out of a well past the top, which is more than its barrier. So no rate is given that way. In r²SCAN the path passes a well of at least 0.61 eV, so it is more than one step, and only one of its tops was climbed. In r²SCAN another route's start, with the reactants placed otherwise, lies 0.06 eV under this one's, so the barrier from there is that much higher.", "HSE06": 1.1, "HISS": 1.32, "LC-ωPBE": 1.61, "r²SCAN": 0.99, "r²SCAN+rVV10": 0.98, "RPBE": 0.98}, {"member": "a dangling bond on Ge, backed by two Ge and one Si, at H112, 0.5 Å into the Si₀.₂₅Ge₀.₇₅ from interface 2, relaxed Si₀.₂₅Ge₀.₇₅(001) under SiO₂", "HSE06": 0.11, "HISS": 0.19, "LC-ωPBE": 0.29, "r²SCAN": 0.06, "r²SCAN+rVV10": 0.07, "RPBE": 0.0}, {"member": "a dangling bond on Ge, backed by two Si and one Ge, at H107, 1.4 Å into the Si₀.₂₅Ge₀.₇₅ from interface 1, relaxed Si₀.₂₅Ge₀.₇₅(001) under SiO₂", "note": "In HSE06 and r²SCAN the H that is given off ends bonded to Si92, and not as a free atom.", "HSE06": 1.07, "LC-ωPBE": 1.37, "r²SCAN": 1.08, "r²SCAN+rVV10": 1.08, "RPBE": 0.94}]}, {"quantity": "the reaction energy, in eV", "methods_and_checks": ["Plane-wave PAW DFT, with waves that fade out about a cutoff of 510 eV and end at 561, the one k-point (¼, ¼, ¼) and 0.01 eV of Gaussian smearing. A learned potential proposed each route, and r²SCAN and HSE06 each relaxed its ends and its elastic band, unless a member's note says otherwise. The other hybrids are single points on HSE06's path, and the other functionals on r²SCAN's. Each member has its own lowest route, so the partner atoms can differ, as well as what the series changes. A route has a start and an end. Each is this route's own local minimum, with the reactants or the products side by side, and their lowest form can lie well under it. A site alone was relaxed once from the clean stack's structure, with no search for lower forms. Against 10 measured activation energies of H₂'s reaction with dangling bonds and of the H's loss, with zero-point terms, HSE06 was 0.35 eV off on average (16% of their size). That missed our marks, but beat predicting no change between like cases. The others' mean misses were: HISS 0.36 eV (17%), r²SCAN 0.39 eV (18%). At the Si and Ge of a channel, its barriers counted from H₂ in the gas were on average 0.33 eV too low (21%), and its energies to free an H atom 0.48 eV too high (18%). Some of the measured barriers count from H₂ dissolved in the oxide, which could move that first error by 0.1 eV (6%) either way. Those are all in Si, SiGe, SiC or SiO₂, and no other material's, passivant's or step's energy was checked. On SiO₂ on relaxed Si₀.₂₅Ge₀.₇₅(001): The alloy's order has two planes of pure Ge and two of half Ge in turn, which a trend with depth will follow."], "members": [{"member": "a dangling bond on Ge, backed by two Ge and one Si, at H109, 0.5 Å into the Si₀.₂₅Ge₀.₇₅ from interface 2, relaxed Si₀.₂₅Ge₀.₇₅(001) under SiO₂", "note": "In HSE06 and r²SCAN the H that is given off ends bonded to Si15, and not as a free atom. In HSE06 the program warned that an end may lie above its minimum, which would make the barrier from it too low. In HSE06 the path passes a well of at least 0.73 eV, so it is more than one step, and only one of its tops was climbed. In HSE06 the path dips at least 0.73 eV under its start on that side of the top, so the barrier from that dip is higher. In r²SCAN the path from the start has to climb at least 0.61 eV out of a well past the top, which is more than its barrier. So no rate is given that way. In r²SCAN the path passes a well of at least 0.61 eV, so it is more than one step, and only one of its tops was climbed. In r²SCAN another route's start, with the reactants placed otherwise, lies 0.06 eV under this one's, so the barrier from there is that much higher.", "HISS": -0.88, "LC-ωPBE": -0.91, "r²SCAN": -0.84, "r²SCAN+rVV10": -0.83, "RPBE": -0.89}, {"member": "a dangling bond on Ge, backed by two Ge and one Si, at H112, 0.5 Å into the Si₀.₂₅Ge₀.₇₅ from interface 2, relaxed Si₀.₂₅Ge₀.₇₅(001) under SiO₂", "HSE06": 1.2, "HISS": 1.14, "LC-ωPBE": 1.12, "r²SCAN": 1.16, "r²SCAN+rVV10": 1.14}, {"member": "a dangling bond on Ge, backed by two Si and one Ge, at H107, 1.4 Å into the Si₀.₂₅Ge₀.₇₅ from interface 1, relaxed Si₀.₂₅Ge₀.₇₅(001) under SiO₂", "note": "In HSE06 and r²SCAN the H that is given off ends bonded to Si92, and not as a free atom.", "HSE06": -0.17, "HISS": -0.12, "LC-ωPBE": -0.08, "r²SCAN": -0.19, "r²SCAN+rVV10": -0.17, "RPBE": -0.28}]}, {"quantity": "the top's height over the separated reactants, with the site neutral, any molecule in the gas and any carrier at the band edge of Si₀.₂₅Ge₀.₇₅, in eV", "methods_and_checks": ["Plane-wave PAW DFT, with waves that fade out about a cutoff of 510 eV and end at 561, the one k-point (¼, ¼, ¼) and 0.01 eV of Gaussian smearing. A learned potential proposed each route, and r²SCAN and HSE06 each relaxed its ends and its elastic band, unless a member's note says otherwise. The other hybrids are single points on HSE06's path, and the other functionals on r²SCAN's. Each member has its own lowest route, so the partner atoms can differ, as well as what the series changes. A route has a start and an end. Each is this route's own local minimum, with the reactants or the products side by side, and their lowest form can lie well under it. A site alone was relaxed once from the clean stack's structure, with no search for lower forms. Against 10 measured activation energies of H₂'s reaction with dangling bonds and of the H's loss, with zero-point terms, HSE06 was 0.35 eV off on average (16% of their size). That missed our marks, but beat predicting no change between like cases. The others' mean misses were: HISS 0.36 eV (17%), r²SCAN 0.39 eV (18%). At the Si and Ge of a channel, its barriers counted from H₂ in the gas were on average 0.33 eV too low (21%), and its energies to free an H atom 0.48 eV too high (18%). Some of the measured barriers count from H₂ dissolved in the oxide, which could move that first error by 0.1 eV (6%) either way. Those are all in Si, SiGe, SiC or SiO₂, and no other material's, passivant's or step's energy was checked. On SiO₂ on relaxed Si₀.₂₅Ge₀.₇₅(001): The alloy's order has two planes of pure Ge and two of half Ge in turn, which a trend with depth will follow."], "members": [{"member": "a dangling bond on Ge, backed by two Ge and one Si, at H109, 0.5 Å into the Si₀.₂₅Ge₀.₇₅ from interface 2, relaxed Si₀.₂₅Ge₀.₇₅(001) under SiO₂", "note": "In HSE06 and r²SCAN the H that is given off ends bonded to Si15, and not as a free atom. In HSE06 the program warned that an end may lie above its minimum, which would make the barrier from it too low. In HSE06 the path passes a well of at least 0.73 eV, so it is more than one step, and only one of its tops was climbed. In HSE06 the path dips at least 0.73 eV under its start on that side of the top, so the barrier from that dip is higher. In r²SCAN the path from the start has to climb at least 0.61 eV out of a well past the top, which is more than its barrier. So no rate is given that way. In r²SCAN the path passes a well of at least 0.61 eV, so it is more than one step, and only one of its tops was climbed. In r²SCAN another route's start, with the reactants placed otherwise, lies 0.06 eV under this one's, so the barrier from there is that much higher.", "HSE06": 1.11, "LC-ωPBE": 1.46, "r²SCAN": 0.74, "r²SCAN+rVV10": 0.45, "RPBE": 1.55}, {"member": "a dangling bond on Ge, backed by two Ge and one Si, at H112, 0.5 Å into the Si₀.₂₅Ge₀.₇₅ from interface 2, relaxed Si₀.₂₅Ge₀.₇₅(001) under SiO₂"}, {"member": "a dangling bond on Ge, backed by two Si and one Ge, at H107, 1.4 Å into the Si₀.₂₅Ge₀.₇₅ from interface 1, relaxed Si₀.₂₅Ge₀.₇₅(001) under SiO₂", "note": "In HSE06 and r²SCAN the H that is given off ends bonded to Si92, and not as a free atom.", "HSE06": 1.74, "HISS": 1.82, "LC-ωPBE": 2.04, "r²SCAN": 1.46, "r²SCAN+rVV10": 1.17, "RPBE": 2.22}]}, {"quantity": "the reaction energy between the separated reactants and products, in eV", "methods_and_checks": ["Plane-wave PAW DFT, with waves that fade out about a cutoff of 510 eV and end at 561, the one k-point (¼, ¼, ¼) and 0.01 eV of Gaussian smearing. A learned potential proposed each route, and r²SCAN and HSE06 each relaxed its ends and its elastic band, unless a member's note says otherwise. The other hybrids are single points on HSE06's path, and the other functionals on r²SCAN's. Each member has its own lowest route, so the partner atoms can differ, as well as what the series changes. A route has a start and an end. Each is this route's own local minimum, with the reactants or the products side by side, and their lowest form can lie well under it. A site alone was relaxed once from the clean stack's structure, with no search for lower forms. Against 10 measured activation energies of H₂'s reaction with dangling bonds and of the H's loss, with zero-point terms, HSE06 was 0.35 eV off on average (16% of their size). That missed our marks, but beat predicting no change between like cases. The others' mean misses were: HISS 0.36 eV (17%), r²SCAN 0.39 eV (18%). At the Si and Ge of a channel, its barriers counted from H₂ in the gas were on average 0.33 eV too low (21%), and its energies to free an H atom 0.48 eV too high (18%). Some of the measured barriers count from H₂ dissolved in the oxide, which could move that first error by 0.1 eV (6%) either way. Those are all in Si, SiGe, SiC or SiO₂, and no other material's, passivant's or step's energy was checked. On SiO₂ on relaxed Si₀.₂₅Ge₀.₇₅(001): The alloy's order has two planes of pure Ge and two of half Ge in turn, which a trend with depth will follow."], "members": [{"member": "a dangling bond on Ge, backed by two Ge and one Si, at H109, 0.5 Å into the Si₀.₂₅Ge₀.₇₅ from interface 2, relaxed Si₀.₂₅Ge₀.₇₅(001) under SiO₂", "note": "In HSE06 and r²SCAN the H that is given off ends bonded to Si15, and not as a free atom. In HSE06 the program warned that an end may lie above its minimum, which would make the barrier from it too low. In HSE06 the path passes a well of at least 0.73 eV, so it is more than one step, and only one of its tops was climbed. In HSE06 the path dips at least 0.73 eV under its start on that side of the top, so the barrier from that dip is higher. In r²SCAN the path from the start has to climb at least 0.61 eV out of a well past the top, which is more than its barrier. So no rate is given that way. In r²SCAN the path passes a well of at least 0.61 eV, so it is more than one step, and only one of its tops was climbed. In r²SCAN another route's start, with the reactants placed otherwise, lies 0.06 eV under this one's, so the barrier from there is that much higher.", "HSE06": 1.28, "HISS": 1.17, "LC-ωPBE": 1.16, "r²SCAN": 1.15, "r²SCAN+rVV10": 0.93, "RPBE": 1.76}, {"member": "a dangling bond on Ge, backed by two Ge and one Si, at H112, 0.5 Å into the Si₀.₂₅Ge₀.₇₅ from interface 2, relaxed Si₀.₂₅Ge₀.₇₅(001) under SiO₂", "HSE06": 1.2, "HISS": 1.11, "r²SCAN": 1.12, "r²SCAN+rVV10": 0.92, "RPBE": 1.55}, {"member": "a dangling bond on Ge, backed by two Si and one Ge, at H107, 1.4 Å into the Si₀.₂₅Ge₀.₇₅ from interface 1, relaxed Si₀.₂₅Ge₀.₇₅(001) under SiO₂", "note": "In HSE06 and r²SCAN the H that is given off ends bonded to Si92, and not as a free atom.", "HSE06": 1.66, "HISS": 1.53, "r²SCAN": 1.53, "r²SCAN+rVV10": 1.3, "RPBE": 2.24}]}]}